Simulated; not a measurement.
{"formula": "AgMg2InSe4", "space_group": "Cm", "property": "point defect", "of": {"defect": "In on Mg's site", "site": ["Mg", "2a", 0.2277, 0, 0.5757]}, "method": {"name": "r²SCAN+rVV10 supercell at one k-point, searched from several starting structures in PBEsol, corrected for its size, and set against HSE06's band edges", "program": "VASP 6.6.1, with our DFT code for the band edges and the permittivity, and pydefect 0.10.1 for the correction"}, "notes": ["Charges from +1 to −1 were calculated, in a supercell of 48 atoms whose images lie 10.1 Å apart. There, at one mean-value k-point, away from Γ, VASP relaxed 13 defect structures with PBEsol, and then, with r²SCAN+rVV10, the best at each charge that the defect held. A relaxation stops, often at its first step in the second functional, once it is predicted to gain under 4 meV more in the first or 8 meV in the second, and that gain is counted. One that runs out of steps may have up to 50 meV left. The size correction (after Kumagai and Oba) uses a static permittivity of 8.3 to 9.8 by axis. Of two sites it is on the one that is lowest at a charge of +1, by 0.04 eV in PBEsol. Its other charges were started only there, and on another site its levels may differ.", "Only the nearest neighbours are listed, so longer bonds may be left out.", "The remaining notes are on the crystal's structure and ground state.", "r²SCAN+rVV10 puts Cu's and Ag's filled d levels too high, so such a compound's gap is typically 0.6 to 1.1 eV too narrow, and can close."], "caution": "Some of these results are doubtful; see the notes after them.", "structure": {"cell": {"a": 15.444, "b": 4.238, "c": 7.34, "beta": 117.11}, "sites": [["Ag", "2a", 0, 0, 0], ["Mg", "2a", 0.2277, 0, 0.5757], ["Mg", "2a", 0.7388, 0, 0.0929], ["In", "2a", 0.4761, 0, 0.52], ["Se", "2a", 0.1876, 0, 0.2022], ["Se", "2a", 0.413, 0, 0.7843], ["Se", "2a", 0.6687, 0, 0.6945], ["Se", "2a", 0.9296, 0, 0.2799]], "relaxed_in": "r²SCAN+rVV10", "starting_structure": "a calculated one, made by putting other elements into a structure from the Materials Project or the Crystallography Open Database and relaxing it with the learned potential PET-OMat"}, "values": {"host_band_gap_eV": 1.16, "stable_charges": [1, 0], "transition_levels": [{"charges": "+1/0", "above_valence_band_eV": 1.13, "below_conduction_band_eV": 0.03, "kind": "shallow donor"}], "formation_energy_with_fermi_level_at_valence_band_top_eV": {"+1": -0.56, "0": 0.58}, "formation_energy_with_fermi_level_in_mid_gap_eV": 0.02, "growth_for_these_energies": {"favours_the_defect": "most", "chemical_potentials_from_elements_at_0_K_eV": {"In": -0.92, "Mg": -2.41}, "in_equilibrium_with": ["the phases into which the crystal would decompose, in its place", "elemental Ag", "solid MgSe from the Materials Project", "solid AgInSe₂ from the Materials Project", "solid MgIn₂Se₄ from the Materials Project"]}, "opposite_growth": {"chemical_potentials_from_elements_at_0_K_eV": {"In": -1.71, "Mg": -2.88}, "in_equilibrium_with": ["the phases into which the crystal would decompose, in its place", "solid MgSe from the Materials Project", "solid AgInSe₂ from the Materials Project", "solid Ag₂Se from the Materials Project", "solid MgSe₂ from the Materials Project"], "adds_to_formation_energy_eV": 0.32}}, "ground_state": {"method": "r²SCAN+rVV10", "program": "our DFT code", "energy_above_hull_meV_per_atom": 36, "magnetic_order": "none"}, "notes_on_the_results": {"notes": ["Aligned by the mean electrostatic potential, HSE06's valence-band top lies 0.41 eV below r²SCAN+rVV10's, and its conduction-band bottom 0.19 eV above r²SCAN+rVV10's, whose gap is 0.57 eV with the supercell's settings. Unless it is said below, a deep level stays put while those edges move, so its depth changes by that edge's shift.", "The level (+1/0) is shallow: no deeper state of its electron was found by a search that began in PBEsol, and a hydrogen-like model with a calculated band mass of 0.16 free-electron masses binds it by roughly 0.027 eV.", "At a charge of +1, it has 4 Se at 2.57 to 2.65 Å, where Mg had 4 Se at 2.52 to 2.61 Å.", "These energies put the crystal 36 meV per atom above its competing phases of other formulas, so it is taken as level with them, which narrows the chemical potentials' range or fixes them.", "At a charge of −1 the extra electrons spread widely from each of the search's usual starting structures that settled in PBEsol, whose conduction band lies too low. So four distorted starting structures were relaxed again at a k-point where that band lies 0.41 eV higher. The lowest structure that kept those electrons localised was relaxed in r²SCAN+rVV10 at the usual k-point, and kept them there too.", "With the Fermi level at the valence-band top, the formation energy is 2.72 eV at a charge of −1. By these runs that charge is never stable, and in a larger cell the defect may not keep it.", "With the Fermi level less than 0.56 eV above the valence-band top its energy is below zero, so it would form until it had pushed the Fermi level back."], "on_the_method": {"known_error": "This sort of defect wasn't checked systematically, but donors' levels deeper than 0.1 eV were 0.4 eV from measured ones on average, and anion vacancies' 0.6 eV; formation energies were 0.5 eV off for Schottky and Frenkel pairs, nearly all in halides, and a like calculation of neutral oxygen vacancies was 0.8 eV off."}}, "run_times": {"this_property": ["Our DFT code, r²SCAN single point, 2 runs (8 atoms): 10 s (48 k-points) and 22 s (200 k-points) on 4 vCPUs (AMD EPYC).", "Our DFT code, r²SCAN single point with band energies (8 atoms, 120 k-points, bands at 146 k-points): 12 s on 16 vCPUs (AMD EPYC).", "Our DFT code, r²SCAN single point with band energies (8 atoms, 120 k-points, bands at 21 k-points): 20 s on 4 vCPUs (AMD EPYC).", "Our DFT code, HSE06 single point with band energies (8 atoms, 80 k-points, bands at 1 k-point): 86 s on 16 vCPUs (AMD EPYC).", "Our DFT code, r²SCAN single point with band energies (8 atoms, 108 k-points, bands at 4 k-points): 17 s on 4 vCPUs (AMD EPYC).", "Our DFT code, r²SCAN DFPT Γ-point phonons, permittivity and Born charges with their ground state (8 atoms, 200 k-points, further k-points of its own for the field's response): 2.0 min on 16 vCPUs (AMD EPYC).", "pydefect, finite-size charge corrections, 20 runs: 2 to 4 s each on 4 vCPUs (AMD EPYC), summing to 52 s.", "Its runs, timed or not, include those on the perfect crystal, and any on an element, but not those behind its hull of competing phases."]}}